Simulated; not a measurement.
{"formula": "LaAl", "space_group": "Cmcm", "property": "a structure, formation energy and energy above competing phases from up to four learned potentials", "method": {"name": "a look by learned potentials, starting from the crystal as relaxed in r²SCAN", "program": "UPET 0.3.1; MACE 0.3.16; ASE 3.30", "run_in": "the learned potential PET-MAD", "as_run": ["Learned potentials relaxed the crystal again, with its symmetry kept, so the structure and all values here come from their relaxations and not from DFT's. They give no moments and no gap. This is PET-MAD's structure."], "in_general": "Up to four learned potentials, and not DFT, relax the crystal, its elements and its likeliest competing phases: PET-MAD 1.6 and PET-OMATPES, which learned r²SCAN, and PET-OMat and MACE-MPA-0, which learned PBE. The first that suits it gives the values. None has dispersion or tells magnetic orders apart. For nine in ten dense, nonmagnetic crystals, volume was within 1% of r²SCAN's, and energy above competing phases within 25 meV per atom. ASE relaxes each structure, and our own scripts compare their energies. A gas is taken as a solid, with a fixed correction to r²SCAN's gas in the potentials that learned that functional."}, "notes": ["potential | learned from | space group | volume (Å³ per atom) | formation energy (eV per atom) | height above the lowest mixture (meV per atom) | height above the formula's lowest other listed structure (meV per atom)", "Fixed settings of the potentials' relaxations of a crystal and its competing phases, unless a run says otherwise: BFGS moves the atoms and the cell together, in steps of up to 0.15 Å, until the forces are under 0.003 eV/Å or ten energies in a row lie within 0.04 meV per atom. It stops after 300 steps, or fewer in a cell of over 20 atoms, and has then settled only if its energy moved by under 2 meV per atom in the last fifth of those steps."], "values": {"volume_in_a_learned_potential_at_its_own_relaxed_structure_in_Å³_per_atom": 26.46, "formation_energy_in_a_learned_potential_at_its_own_relaxed_structures_in_eV_per_atom": -0.455, "energy_above_competing_phases_in_a_learned_potential_at_its_own_relaxed_structures_in_meV_per_atom": -14}, "structure": {"cell": {"a": 9.473, "b": 7.793, "c": 5.756}, "sites": [["La", "8g", 0.1769, 0.3374, 0.25], ["Al", "4a", 0, 0, 0], ["Al", "4c", 0, 0.6989, 0.25]], "relaxed_in": "r²SCAN", "starting_structure": "a calculated one from the Materials Project"}, "notes_on_the_results": {"notes": ["Learned potentials relaxed the crystal again, with its symmetry kept, so the structure and all values here come from their relaxations and not from DFT's. They give no moments and no gap. This is PET-MAD's structure.", "Relaxed LaAl: space group Cmcm, 8 atoms in the primitive cell, 26.46 Å³ per atom, 5.20 g/cm³", "{\"group\": \"Cmcm\", \"cell\": {\"a\": 9.293, \"b\": 7.893, \"c\": 5.773}, \"sites\": [[\"La\", \"8g\", 0.1747, 0.3474, 0.25], [\"Al\", \"4a\", 0, 0, 0], [\"Al\", \"4c\", 0, 0.7038, 0.25]]}", "Neighbours: La has 8 Al at 3.23 to 3.56 Å and 5 La (1 at 3.25, 2 at 3.56 and 2 at 3.76 Å). Al1 has 4 Al (2 at 2.75 and 2 at 2.89 Å) and 8 La (4 at 3.50 and 4 at 3.56 Å) [icosahedron]. Al2 has 2 Al at 2.75 Å (63° apart) and 8 La (2 at 3.23, 2 at 3.25 and 4 at 3.34 Å).", "PET-MAD | r²SCAN | Cmcm | 26.46 | −0.455 | −14 | 0", "PET-OMATPES | r²SCAN | Cmcm | 26.49 | −0.451 | −15 | 3", "PET-OMat | PBE | Cmcm | 26.58 | −0.408 | −8 | 4", "MACE-MPA-0 | PBE | Cmcm | 26.32 | −0.417 | −16 | 5", "Each potential's energies are on its own scale. It relaxed the elements too, and the listed phases that were likeliest to compete: 9 compounds of other formulas and 2 other structures of this formula. In PET-MAD the energy above these competing phases is −14 meV per atom, which is the height above the mixture. The crystal lies within 5 meV per atom of the lowest other listed structure in that potential, which counts as a tie.", "In PET-MAD, the lowest mixture is 62% La₃Al₂ (from Alexandria, space group Immm) and 38% LaAl₂ (structure by analogy, space group P6/mmm), by atoms. In PET-OMATPES, PET-OMat and MACE-MPA-0, it is 76% La₁₆Al₁₃ (from the Materials Project, space group P-62m) and 24% LaAl₂ (from the Materials Project, space group Fd-3m), by atoms. In each potential, the formula's lowest other listed structure is LaAl (structure by analogy, space group Pbcm).", "Relaxing the crystal took 14 steps in PET-MAD, 12 steps in PET-OMATPES (from PET-MAD's result), 12 steps in PET-OMat and 17 steps in MACE-MPA-0."]}, "run_times": {"this_calculation": ["The learned potentials MACE-MPA-0, PET-MAD, PET-OMat and PET-OMATPES, relaxation in each, 16 runs: from 16 s (1 atom) to 46 s (6 atoms) on 4 vCPUs, summing to 9.0 min."]}}